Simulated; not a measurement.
{"fragment": "CH3NHCH2", "formula": "C2H6N", "face": "Cu(111)", "about": "Part of a network of reactions for the thermal atomic layer deposition of Cu on itself. The slab was cut from the crystal at rev-vdW-DF2's lattice (a = 3.608 Å), and is 6.2 Å thick, with its lowest 50% of atoms held. In rev-vdW-DF2's tests of this slab with Cl, CO and an adatom, a finer k-mesh than the energies' moved an energy of adsorption by up to 0.02 eV (1.4%), a wider cell (where the site was the same) by 0.03 eV (2.2%), and more held layers by 0.04 eV (3.0%), where the percentages are of those energies' mean size.", "method": "Plane-wave PAW DFT. rev-vdW-DF2 made the structures and vibrations, from starts that learned potentials proposed, and r²SCAN+rVV10, optB88-vdW and RPBE are single points on those structures. optB88-vdW is close kin to rev-vdW-DF2, so their agreement shows little, and RPBE has no dispersion, so it binds large fragments too weakly. A star marks what is adsorbed. Each fragment is alone in its cell on a clean face, where a film that grows is crowded and rough. Energies are electronic, with no zero-point energy unless they say so. The slab is Cu64, with its lowest 32 atoms held, in a cell of 0.90 nm² by 22.5 Å, with a dipole correction. Its k-mesh is 2×2 shifted for structures and 4×4 shifted for energies, which are extrapolated from a Gaussian smearing of 0.2 eV. Each energy had a search for lower electronic states. rev-vdW-DF2's also tested for a magnet, and the other methods have spin only where it found one. Free molecules and solids were relaxed in rev-vdW-DF2 too, in cells and meshes of their own, and each method has one cutoff for them and the slab. Atoms count as bonded within 1.22 times the sum of their covalent radii plus 0.1 Å, and hollows of different stacking aren't told apart. Wavenumbers are with the slab held still, so by the reduced mass the stretch of a bond to one of its atoms is too low, by up to about half where that atom is much the lighter.", "search": "The learned potential PET-MAD relaxed 112 starts, which were made by docking it at random sites. It then tried 64 changes to the lowest. Another learned potential relaxed 144 more starts. DFT relaxed 5 of the proposed structures.", "known_errors": ["Against 9 binding energies of H, O and small molecules on Ru, Rh and Ir, derived from measurements, the mean absolute error was 0.33 eV (29% of the mean size) in rev-vdW-DF2, 0.49 (43%) in r²SCAN+rVV10, 0.33 (29%) in optB88-vdW and 0.29 (25%) in RPBE. In rev-vdW-DF2, all of them were too strong. RPBE's error is mostly that of NH₃ and two alkanes, which it binds too weakly or not at all. In rev-vdW-DF2, 7 differences between them of over 0.2 eV (0.61 on average) were 25% off, and 100% had the right sign. So rev-vdW-DF2 missed our pass mark (0.2 eV and 25%, with differences under 50% off and 85% right in sign). Trends between faces are barely tested. No measured case had a halogen, a precursor or a large ligand, or was on Mo or a compound.", "A random 75 early fragments were searched again, about three times as hard and from another seed. In rev-vdW-DF2 that found a state over 0.1 eV lower (3% of a mean formation energy) in 6 of them, by at most 0.8 eV. The larger ones among them had had about 50 to 65 starts on PET-MAD, where later ones have 112."], "formation_energy_eV": {"reaction": "2 CH4(g) + NH3(g) → CH3NHCH2* + 2.5 H2(g)", "rev-vdW-DF2": 2.06, "r²SCAN+rVV10": 2.1, "optB88-vdW": 2.02, "RPBE": 3.24, "range": "1.22 eV, 52% of their mean size (0.08 eV without RPBE)", "signs": "agree"}, "in_rev-vdW-DF2": {"bonded": "C to 1 Cu; N to 1 Cu", "bonds_to_the_slab_Å": {"C1–Cu(s)": [2.03], "N4–Cu(s)": [2.06]}, "own_bonds_Å": {"C1–H2": 1.1, "C1–H3": 1.1, "C1–N4": 1.48, "N4–H5": 1.03, "N4–C6": 1.48, "C6–H7": 1.1, "C6–H8": 1.1, "C6–H9": 1.1}, "bader_charge_e": -0.15, "bader_charges_e": {"C1": 0.08, "H2": 0.01, "H3": 0.02, "N4": -0.97, "H5": 0.35, "C6": 0.31, "H7": 0.02, "H8": 0.0, "H9": 0.02}, "work_function_eV": {"clean": 5.02, "with_it": 4.08}, "d_band_centre_of_the_bonded_atoms_when_clean_eV": -2.44, "largest_move_of_a_slab_atom_Å": 0.14, "wavenumbers_cm-1": "70 73 108 175 239 305 341 485 548 812 934 1020 1044 1064 1134 1230 1384 1392 1414 1433 1444 2913 2929 2993 2995 3022 3343", "poses_and_their_eV_above_it_on_the_structures_mesh": [["C to 1 Cu; N to 1 Cu", 0.0], ["C to 1 Cu; N to 1 Cu", 0.02], ["C to 1 Cu", 0.15]], "structure_Å": "C1 0.00 0.00 2.02; H2 -0.88 0.58 2.32; H3 0.84 0.28 2.67; N4 -0.33 -1.44 2.11; H5 0.53 -1.96 2.30; C6 -1.35 -1.79 3.11; H7 -2.29 -1.29 2.85; H8 -1.04 -1.46 4.12; H9 -1.51 -2.87 3.10; Cu(s) 0.62 0.44 0.14; Cu(s) -0.66 -1.84 0.11"}, "run_times": ["a search for a fragment's poses with the learned potential PET-MAD (73 atoms): 296 s on 16 vCPUs (AMD EPYC).", "relaxations with a learned potential, and not DFT (73 atoms): 16 s on one shared H100.", "rev-vdW-DF2 relaxation of a slab, 6 runs (64 to 73 atoms): 33 to 274 s each on 16 vCPUs (AMD EPYC, Intel Xeon).", "rev-vdW-DF2 single point on a slab, with a search for lower electronic states, 3 runs (64 to 73 atoms): 61 to 389 s each on 16 vCPUs (AMD EPYC, Intel Xeon).", "r²SCAN+rVV10 single point on a slab, with a search for lower electronic states, 2 runs (64 to 73 atoms): 156 to 338 s each on 16 vCPUs (AMD EPYC, Intel Xeon).", "optB88-vdW single point on a slab, with a search for lower electronic states, 2 runs (64 to 73 atoms): 51 to 77 s each on 16 vCPUs (AMD EPYC).", "RPBE single point on a slab, with a search for lower electronic states, 2 runs (64 to 73 atoms): 42 to 79 s each on 16 vCPUs (AMD EPYC, Intel Xeon).", "rev-vdW-DF2 force constants of an adsorbate by finite differences in the DFT code, 2 runs (73 atoms): 355 to 478 s each on 16 vCPUs (Intel Xeon)."]}